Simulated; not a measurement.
{"formula": "Cs4PbBr6", "space_group": "R-3c", "property": "relaxed structure and ground state", "method": {"name": "PBE0", "program": "dft", "in_general": "The crystal is relaxed with density functional theory in a plane-wave PAW code, using PBE0, a hybrid functional with a quarter of exact exchange, with spin. DFT starts from a learned potential's guess (PET-MAD or PET-OMat) where that lies near the starting structure, and from the starting structure too where the guess goes far. A few collinear magnetic orders are tried wherever a moment survives, and the relaxation keeps the starting symmetry unless such an order lowers it. All this is at 0 K, for perfectly ordered crystals, without zero-point energy, spin–orbit coupling, a Hubbard U or long-range dispersion forces. Here r²SCAN relaxes each crystal first and searches its magnetic orders. PBE0 then relaxes it again on a coarser k-mesh, and its energy is corrected to the usual mesh by the change that r²SCAN shows between the two. In HSE06, where we tested it, that leaves an error of about 2 meV per atom in an insulator, and up to 20 in a metal. Where both functionals give a crystal no moments and a gap of over 0.15 eV, and r²SCAN shows that the coarser mesh displaces its structure, that is corrected in the same way.", "caveats": ["Spin–orbit coupling, which is left out, may narrow this gap. In our tests on 186 insulators with lead, pooled over methods from PBE and r²SCAN to hybrids and G₀W₀, it took 0.3 eV off the gap in the median, and up to 1.4."]}, "structure": {"cell": {"a": 13.965, "c": 17.472}, "sites": [["Cs", "6a", 0, 0, 0.25], ["Cs", "18e", 0.3754, 0, 0.25], ["Pb", "6b", 0, 0, 0], ["Br", "36f", 0.0286, 0.1904, 0.3989]], "relaxed_in": "PBE0", "starting_structure": "a measured one from the Crystallography Open Database", "before_relaxation": {"space_group": "R-3c", "cell": {"a": 13.722, "c": 17.299}, "sites": [["Cs", "6a", 0, 0, 0.25], ["Cs", "18e", 0.3751, 0, 0.25], ["Pb", "6b", 0, 0, 0], ["Br", "36f", 0.029, 0.1926, 0.3985]]}}, "values": {"volume_Å3_per_atom": 44.71, "density_g_per_cm3": 4.11, "formation_energy_eV_per_atom": -1.735, "band_gap_eV": 5.47, "least_direct_gap_eV": 5.49, "magnetic_order": "none"}, "measured": ["Measured at an unlisted temperature: a = 13.722 Å and c = 17.299 Å (Chemistry of Materials, 2017; COD 4002857). The relaxed volume is 4.6% larger. In the measured cell, the relaxed fractional coordinates put every atom within 0.03 Å of its measured place."], "notes_on_the_results": {"notes": ["Relaxed Cs₄PbBr₆: space group R-3c, 22 atoms in the primitive cell, 44.71 Å³ per atom, 4.11 g/cm³", "Neighbours: Cs1 has 6 Br at 3.60 Å [distorted CsBr₆ trigonal prism]. Cs2 has 8 Br at 3.75 to 3.88 Å. Pb has 6 Br at 3.05 Å [PbBr₆ octahedron]. Br has 1 Pb at 3.05 Å and 5 Cs at 3.60 to 3.88 Å.", "Formation energy: −1.735 eV per atom, from bcc Cs (space group Im-3m), fcc Pb (space group Fm-3m) and solid Br₂ (space group Cmce).", "Magnetism: no moments.", "r²SCAN had relaxed the crystal to 43.77 Å³ per atom.", "Band gap (PBE0): 5.47 eV, indirect, from the zone-boundary point k = (0, 0, 1.5) to Γ. The least direct gap is 5.49 eV, at Γ. Spin–orbit coupling, which is left out, may narrow this gap. In our tests on 186 insulators with lead, pooled over methods from PBE and r²SCAN to hybrids and G₀W₀, it took 0.3 eV off the gap in the median, and up to 1.4. On this structure r²SCAN's gap is 4.31 eV, and direct. Here k is in the reciprocal axes of the conventional cell."]}, "run_times": {"this_calculation": ["The learned potential PET-MAD, first guess at the structure, which DFT may not use (22 atoms): 13 s on 4 vCPUs (AMD EPYC).", "r²SCAN single point, 2 runs (22 atoms): 7 s (3×3×3 k-mesh, spin-polarised) and 26 s (54 k-points) on 16 vCPUs.", "r²SCAN single point (22 atoms, 4 k-points): 9 s on 4 vCPUs (Intel Xeon).", "r²SCAN relaxation, 2 runs (22 atoms): 6 s (3×3×3 k-mesh, 4 steps) and 11 s (54 k-points, 2 steps) on 16 vCPUs.", "PBE0 relaxation (22 atoms, 4 k-points, 5 steps): 30 s on 16 vCPUs (AMD EPYC).", "r²SCAN single point with band energies, 2 runs (22 atoms, 3×3×3 k-mesh): 16 s (bands at 24 k-points) and 19 s (bands at 6 k-points) on 16 vCPUs (Intel Xeon).", "PBE0 single point (22 atoms, 2×2×2 k-mesh): 14 s on 32 vCPUs (AMD EPYC).", "Together these used 40 vCPU-minutes."]}}